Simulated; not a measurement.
{"formula": "CdGeN2", "space_group": "Pna2_1", "property": "Seebeck coefficient against doping and temperature", "of": {"carriers": "electrons"}, "method": {"name": "Boltzmann equation at a constant relaxation time, on r²SCAN's bands with spin–orbit coupling", "program": "The DFT code and BoltzTraP2 26.3.1"}, "notes": ["BoltzTraP2 interpolated the bands from 346 k-points that symmetry leaves distinct, and misses further points near the edges by about 2 meV.", "Each mass is that of one parabolic band with as many electrons and the same conductivity or Seebeck coefficient.", "The values without an axis are for grains of all orientations side by side.", "While one sign of carrier conducts, the coefficient depends on how the relaxation time changes with energy, and not on its length. The second set of values has scattering in proportion to the density of states, which in doped crystals missed measurements by more, nearly always falling short, and sometimes had the wrong sign.", "The highest power factor is sought among the dopings of 10¹⁷ to 10²¹ per cm³ that give the coefficient the carriers' own sign, and leave the Fermi level within 0.5 eV of the gap.", "Doping only moves the Fermi level in the static crystal's bands, which is crude at 10²¹ per cm³. Phonon drag and polarons are left out, and whether the crystal can be so doped or so heated isn't calculated.", "The remaining notes are on the crystal's structure and ground state.", "The gap in r²SCAN is typically 20 to 30% too narrow, by our tests."], "caution": "Some of these results are doubtful; see the notes after them.", "structure": {"cell": {"a": 5.613, "b": 6.891, "c": 5.425}, "sites": [["Cd", "4a", 0.0789, 0.1236, 0], ["Ge", "4a", 0.0662, 0.6254, 0.0033], ["N", "4a", 0.0475, 0.5928, 0.3435], ["N", "4a", 0.1143, 0.1576, 0.4151]], "relaxed_in": "r²SCAN", "starting_structure": "a calculated one from the Materials Project"}, "values": {"net_doping_per_cm3": [1e+18, 1e+19, 1e+20, 1e+21], "seebeck_coefficient_microvolt_per_K": {"300 K": [-257, -96, -26, null], "600 K": [-348, -166, -52, null], "900 K": [-404, -216, -78, null]}, "seebeck_coefficient_with_scattering_by_density_of_states_microvolt_per_K": {"300 K": [-207, -61, -9, null], "600 K": [-293, -116, -19, null], "900 K": [-345, -158, -32, null]}, "seebeck_coefficient_by_axis_microvolt_per_K": {"a": {"300 K": [-257, -96, -26, null], "600 K": [-347, -165, -52, null], "900 K": [-404, -215, -77, null]}, "b": {"300 K": [-258, -97, -27, null], "600 K": [-349, -166, -53, null], "900 K": [-405, -217, -78, null]}, "c": {"300 K": [-257, -97, -26, null], "600 K": [-348, -166, -52, null], "900 K": [-405, -216, -78, null]}}, "conductivity_over_relaxation_time_1e18_per_ohm_m_s": {"300 K": [0.17, 1.6, 12, null], "600 K": [0.16, 1.5, 12, null], "900 K": [0.15, 1.4, 11, null]}, "conductivity_over_relaxation_time_by_axis_1e18_per_ohm_m_s": {"a": {"300 K": [0.17, 1.6, 11, null], "600 K": [0.15, 1.5, 11, null], "900 K": [0.14, 1.4, 11, null]}, "b": {"300 K": [0.17, 1.6, 12, null], "600 K": [0.16, 1.5, 12, null], "900 K": [0.15, 1.4, 12, null]}, "c": {"300 K": [0.18, 1.6, 12, null], "600 K": [0.16, 1.6, 12, null], "900 K": [0.15, 1.5, 12, null]}}, "undoped_seebeck_coefficient_microvolt_per_K": {"900 K": -655}, "undoped_seebeck_coefficient_with_scattering_by_density_of_states_microvolt_per_K": {"900 K": -718}, "undoped_seebeck_coefficient_by_axis_microvolt_per_K": {"a": {"900 K": -667}, "b": {"900 K": -713}, "c": {"900 K": -591}}, "undoped_conductivity_over_relaxation_time_1e18_per_ohm_m_s": {"900 K": 0.002}, "undoped_conductivity_over_relaxation_time_by_axis_1e18_per_ohm_m_s": {"a": {"900 K": 0.002}, "b": {"900 K": 0.002}, "c": {"900 K": 0.0022}}, "undoped_carriers_of_each_sign_per_cm3": {"900 K": 1.3e+16}, "fermi_level_above_the_conduction_band_bottom_eV": {"300 K": [-0.01, 0.1, 0.41, null], "600 K": [-0.08, 0.07, 0.4, null], "900 K": [-0.17, 0.03, 0.38, null]}, "conductivity_mass_in_electron_masses": {"300 K": [0.16, 0.18, 0.24, null], "600 K": [0.18, 0.19, 0.24, null], "900 K": [0.19, 0.2, 0.25, null]}, "seebeck_mass_in_electron_masses": {"300 K": [0.16, 0.16, 0.19, null], "600 K": [0.16, 0.16, 0.19, null], "900 K": [0.17, 0.17, 0.19, null]}, "highest_power_factor_over_relaxation_time_1e10_W_per_m_K2_s": {"300 K": 1.6, "600 K": 4.3, "900 K": 7.8}, "doping_at_that_power_factor_per_cm3": {"300 K": 5e+18, "600 K": 2e+19, "900 K": 3e+19}, "seebeck_coefficient_at_that_power_factor_microvolt_per_K": {"300 K": -132, "600 K": -133, "900 K": -133}, "gap_of_these_bands_eV": 1.44}, "ground_state": {"method": "r²SCAN", "program": "dft", "energy_above_hull_meV_per_atom": 0, "magnetic_order": "none"}, "notes_on_the_results": {"notes": ["The bands have a gap of 1.44 eV, against a gap of 1.45 eV without spin–orbit coupling.", "Within 0.3 eV of their bottom, the conduction bands have minima at Γ (one valley).", "The undoped values hang on the gap, and the coefficient above all on the assumption that electrons and holes have the same relaxation time. At 900 K they hold only for a perfect crystal, since a real one's defects can outnumber so few carriers. At 900 K the coefficient can be tens of μV/K off, since the sums count no state over 18 kT from the Fermi level. At 300 and 600 K the gap is too wide for the sums to give them.", "A null Seebeck coefficient at one doping is where the Fermi level would lie over 0.5 eV beyond the gap, which wasn't calculated."], "on_the_method": {"known_error": "In our only tests with gaps over 1 eV in r²SCAN, on three oxides and TiCoSb, whose gaps reach 2.2 eV, it fell short of all 14 measured coefficients, typically by a third."}}, "run_times": {"this_property": ["r²SCAN+SOC single point with band energies, 4 runs (16 atoms, 48 k-points): from 18 s (bands at 4 k-points) to 1.8 min (bands at 199 k-points) on 16 vCPUs (AMD EPYC), summing to 4.0 min.", "BoltzTraP2, band interpolation and Boltzmann transport (16 atoms, 18 bands, 346 irreducible k-points): 14 s on 4 vCPUs (AMD EPYC).", "BoltzTraP2, band interpolation and search for valleys (16 atoms, 18 bands, 346 irreducible k-points): 12 s on 4 vCPUs (AMD EPYC).", "Together these used 65 vCPU-minutes."]}}